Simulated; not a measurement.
{"formula": "Zr3Ni2Pd2Sb4", "space_group": "Pm", "property": "band gap", "method": {"name": "HSE06, without phonons or spin–orbit coupling, but for the values that name the coupling", "program": "dft", "known_error": "In our tests HSE06 closed several narrow gaps, of up to 0.3 eV, and an optical one of 0.75 eV. A zero can also be false where the real crystal has a lower symmetry."}, "structure": {"cell": {"a": 6.915, "b": 4.145, "c": 7.688, "beta": 90.27}, "sites": [["Zr", "1a", 0, 0, 0], ["Zr", "1a", 0.477, 0, 0.9081], ["Zr", "1b", 0.5398, 0.5, 0.4968], ["Ni", "1a", 0.4023, 0, 0.2594], ["Ni", "1b", 0.623, 0.5, 0.1438], ["Pd", "1a", 0.8624, 0, 0.6337], ["Pd", "1b", 0.1738, 0.5, 0.7726], ["Sb", "1a", 0.2512, 0, 0.5667], ["Sb", "1a", 0.7736, 0, 0.3017], ["Sb", "1b", 0.2551, 0.5, 0.128], ["Sb", "1b", 0.7614, 0.5, 0.8313]], "relaxed_in": "r²SCAN", "starting_structure": "a calculated one from the Open Quantum Materials Database"}, "values": {"band_gap_eV": 0.0, "band_gap_with_spin_orbit_eV": 0.0}, "ground_state": {"method": "r²SCAN", "program": "dft", "energy_above_hull_meV_per_atom": 108, "band_gap_eV": 0.0, "band_gap_with_spin_orbit_eV": 0.0, "magnetic_order": "none"}, "notes_on_the_results": {"notes": ["The valence and conduction bands overlap, by at least 0.45 eV.", "When HSE06 is made self-consistent with spin–orbit coupling, any gap is still under 0.05 eV."]}, "run_times": {"this_property": ["HSE06 single point with band energies (11 atoms, 72 k-points, bands at 9 k-points): 49 s on 16 vCPUs (AMD EPYC).", "HSE06+SOC single point with band energies (11 atoms, 72 k-points, bands at 3 k-points): 3.7 min on 32 vCPUs (AMD EPYC).", "Together these used 2.2 vCPU-hours."]}}